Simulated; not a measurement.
{"formula": "Sr3BiP", "space_group": "Pnma", "property": "surface energy and band edges", "of": {"face": "(0 0 1)", "termination": "2 Sr, with Sr at 0.67 Å beneath it as cut"}, "method": {"name": "r²SCAN+rVV10 on a slab, with HSE06 for the band edges that are marked so", "program": "dft", "known_error": "In our tests on ten faces, ionisation energies were on average 0.4 eV off in HSE06 and 0.8 in r²SCAN, and up to 1.1 and 1.7 too low (MgO), and seven faces' affinities 0.3 and 0.4 eV off on average, and up to 0.9 and 1.2; the surface energy is untested."}, "notes": ["The band edges are the crystal's own, and leave out the face's states in the gap.", "The cut breaks 6.4 Sr–Bi (3.37 to 3.72 Å) and 4.3 Sr–P (2.98 Å) bonds per nm², for the two new faces together.", "The slab is bare and stoichiometric. A learned potential (PET-OMat) chose its cut and starting positions, from which r²SCAN+rVV10 relaxed it, with its middle held. A reconstruction may have been missed.", "The remaining notes are on the crystal's structure and ground state.", "Without spin–orbit coupling, the gap in r²SCAN+rVV10 of a compound of Pb, Bi or Po can be far wider than the real one, as it is in PbTe and Bi₂Te₃.", "With spin–orbit coupling a gap in r²SCAN+rVV10 is usually too narrow, so it needn't be nearer the real one than the gap without."], "structure": {"cell": {"a": 8.311, "b": 11.267, "c": 7.872}, "sites": [["Sr", "4c", 0.043, 0.25, 0.1076], ["Sr", "8d", 0.1959, 0.0546, 0.6923], ["Bi", "4c", 0.4317, 0.25, 0.9802], ["P", "4a", 0, 0, 0]], "relaxed_in": "r²SCAN+rVV10", "starting_structure": "a guess, made by putting other elements into another crystal's structure, and relaxing or resizing it with learned potentials", "slab": {"atoms": 60, "thickness_A": 23.6, "surface_cell": {"a": 8.31, "b": 11.27, "gamma": 90.0}}}, "values": {"surface_energy_J_per_m2": 0.69, "ionisation_energy_eV": 3.07, "electron_affinity_eV": 1.99, "ionisation_energy_hse06_eV": 3.18, "electron_affinity_hse06_eV": 1.97, "gap_at_face_eV": 0.97, "filled_surface_states_above_valence_top_eV": 0.12, "tensile_surface_stress_averaged_over_directions_N_per_m": 0.1, "outer_atoms_move_out_from_slab_middle_A": {"Sr": -0.34}}, "ground_state": {"method": "r²SCAN+rVV10", "program": "dft", "energy_above_hull_meV_per_atom": 0, "magnetic_order": "none"}, "notes_on_the_results": {"notes": ["The values leave out spin–orbit coupling, which takes the crystal's gap from 1.09 to 0.85 eV, and can move both band edges."]}, "run_times": {"this_property": ["The learned potential PET-OMat, first guess at the structure, which DFT may not use (20 atoms): 5 s on 4 vCPUs (AMD EPYC).", "The learned potential PET-OMat, screening and relaxations of candidate slabs, 3 runs (at most 128 atoms): from 28 s (1 face) to 6.8 min (13 faces) on 16 vCPUs (AMD EPYC), summing to 8.2 min.", "r²SCAN+rVV10 relaxation in a fixed cell, 6 runs (cell with vacuum): from 26 s (20 atoms, 6 k-points, 5 steps) to 1.7 min (60 atoms, 6 k-points, 6 steps) on 16 vCPUs (Intel Xeon), summing to 5.8 min.", "r²SCAN+rVV10 single point, 14 runs: from 11 s (20 atoms, 60 k-points) to 1.9 min (60 atoms, 12 k-points, cell with vacuum) on 16 vCPUs, summing to 11 min.", "r²SCAN+rVV10 single point, 2 runs (20 atoms): 29 s (3×3×3 k-mesh) and 32 s (6 k-points, cell with vacuum) on 4 vCPUs (Intel Xeon).", "r²SCAN+rVV10 single point with band energies, 3 runs (cell with vacuum): from 2.7 min (40 atoms, 16 k-points, bands at 16 k-points) to 4.6 min (60 atoms, 12 k-points, bands at 14 k-points) on 16 vCPUs (Intel Xeon), summing to 11 min.", "r²SCAN+rVV10 single point with band energies, 2 runs (20 atoms, bands at 1 k-point): 26 s (12 k-points) and 36 s (24 k-points) on 4 vCPUs (Intel Xeon).", "HSE06 single point (20 atoms, 3×3×3 k-mesh): 25 s on 32 vCPUs (Intel Xeon).", "HSE06 single point, 3 runs (cell with vacuum): from 92 s (20 atoms, 6 k-points) to 3.1 min (40 atoms, 6 k-points) on 16 vCPUs (Intel Xeon), summing to 7.2 min.", "Together these used 12 vCPU-hours.", "These runs were for 4 cuts of its faces together."]}}